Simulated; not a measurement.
{"formula": "Ba2CaTe3", "space_group": "P-3m1", "property": "surface energy and band edges", "of": {"face": "(1 0 -1 2)", "termination": "Ba2CaTe3, with Ba2CaTe3 at 3.40 Å beneath it as cut"}, "method": {"name": "r²SCAN+rVV10 on a slab, with HSE06 for the band edges that are marked so", "program": "dft", "known_error": "In our tests on ten faces, ionisation energies were on average 0.4 eV off in HSE06 and 0.8 in r²SCAN, and up to 1.1 and 1.7 too low (MgO), and seven faces' affinities 0.3 and 0.4 eV off on average, and up to 0.9 and 1.2; the surface energy is untested."}, "notes": ["The cut breaks 5.8 Ba–Te (3.47 Å) and 2.9 Ca–Te (3.26 Å) bonds per nm², for the two new faces together.", "The slab is bare and stoichiometric. A learned potential (PET-OMat) chose its cut and starting positions, from which r²SCAN+rVV10 relaxed it, with its middle held. A reconstruction may have been missed.", "The remaining notes are on the crystal's structure and ground state.", "The gap in r²SCAN+rVV10 is typically 20 to 30% too narrow, by our tests.", "With spin–orbit coupling a gap in r²SCAN+rVV10 is usually too narrow, so it needn't be nearer the real one than the gap without."], "structure": {"cell": {"a": 4.797, "c": 11.804}, "sites": [["Ba", "2d", "1/3", "2/3", 0.3227], ["Ca", "1a", 0, 0, 0], ["Te", "1b", 0, 0, 0.5], ["Te", "2d", "1/3", "2/3", 0.8551]], "relaxed_in": "r²SCAN+rVV10", "starting_structure": "a calculated one from the Open Quantum Materials Database", "slab": {"atoms": 42, "thickness_A": 23.8, "surface_cell": {"a": 4.8, "b": 14.43, "gamma": 90.0}}}, "values": {"surface_energy_J_per_m2": 0.39, "ionisation_energy_eV": 4.56, "electron_affinity_eV": 2.77, "ionisation_energy_hse06_eV": 4.76, "electron_affinity_hse06_eV": 2.58, "gap_at_face_eV": 1.79, "tensile_surface_stress_averaged_over_directions_N_per_m": 0.6, "outer_atoms_move_out_from_slab_middle_A": {"Te": {"least": -0.03, "greatest": 0.1}, "Ba": 0.0, "Ca": -0.26}}, "ground_state": {"method": "r²SCAN+rVV10", "program": "dft", "energy_above_hull_meV_per_atom": 24, "magnetic_order": "none"}, "notes_on_the_results": {"notes": ["The values leave out spin–orbit coupling, which takes the crystal's gap from 1.79 to 1.55 eV, and can move both band edges."]}, "run_times": {"this_property": ["The learned potential PET-OMat, first guess at the structure, which DFT may not use (6 atoms): 11 s on 4 vCPUs (AMD EPYC).", "The learned potential PET-OMat, screening and relaxations of candidate slabs, 3 runs (at most 128 atoms): from 41 s (1 face) to 2.3 min (13 faces) on 16 vCPUs, summing to 3.8 min.", "r²SCAN+rVV10 relaxation in a fixed cell, 10 runs (cell with vacuum): from 25 s (24 atoms, 8 k-points, 4 steps) to 2.2 min (72 atoms, 4 k-points, 5 steps) on 16 vCPUs (Intel Xeon), summing to 12 min.", "r²SCAN+rVV10 single point, 13 runs (cell with vacuum): from 19 s (24 atoms, 10 k-points) to 3.0 min (72 atoms, 6 k-points) on 16 vCPUs (Intel Xeon), summing to 11 min.", "r²SCAN+rVV10 single point, 6 runs: from 7 s (6 atoms, 60 k-points) to 38 s (24 atoms, 6 k-points, cell with vacuum) on 4 vCPUs (Intel Xeon), summing to 2.0 min.", "r²SCAN+rVV10 single point with band energies, 5 runs (cell with vacuum): from 74 s (36 atoms, 10 k-points, bands at 18 k-points) to 6.3 min (72 atoms, 6 k-points, bands at 14 k-points) on 16 vCPUs (Intel Xeon), summing to 16 min.", "r²SCAN+rVV10 single point with band energies, 2 runs (6 atoms, bands at 1 k-point): 7 s (36 k-points) and 8 s (50 k-points) on 4 vCPUs (Intel Xeon).", "HSE06 single point with band energies (6 atoms, 50 k-points, bands at 1 k-point): 18 s on 16 vCPUs (AMD EPYC).", "HSE06 single point, 5 runs (cell with vacuum): from 63 s (30 atoms, 3 k-points) to 4.0 min (48 atoms, 2 k-points) on 16 vCPUs (Intel Xeon), summing to 12 min.", "Together these used 15 vCPU-hours.", "These runs were for 5 cuts of its faces together."]}}